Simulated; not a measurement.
{"formula": "Mn3FeSe6", "space_group": "R3", "property": "plasma frequency and Fermi velocity", "method": {"name": "r²SCAN", "program": "The DFT code and BoltzTraP2 26.3.1", "known_error": "In our tests on 28 metals, its plasma frequencies missed the measured ones by 13% in the median and were mostly too high, most of all in the magnets Fe and FeSn, at 1.7 and 2.6 times the measured."}, "notes": ["BoltzTraP2 interpolated the bands from 1342 irreducible k-points. The sums over the Fermi surface are at 300 K, without spin–orbit coupling. The plasma frequency is Drude's, unscreened. All electrons are taken to have one mean free path λ, which isn't calculated. Correlations that make electrons heavier are left out.", "These are the figures of the magnetic order that is given, and can change much with that order.", "The remaining notes are on the crystal's structure and ground state.", "Without a U, r²SCAN can turn an insulating sulfide or selenide with moments into a metal, as r²SCAN did GaV₄S₈ in our tests, though most such metals had no gap in HSE06 either.", "r²SCAN can give a metal moments that are too large, or that the real one lacks, and can choose the wrong order."], "caution": "The crystal's structure or ground state is in some doubt; see the notes after the results.", "structure": {"cell": {"a": 6.434, "c": 17.24}, "sites": [["Mn", "3a", 0, 0, 0], ["Mn", "3a", 0, 0, 0.187], ["Mn", "3a", 0, 0, 0.4999], ["Fe", "3a", 0, 0, 0.6879], ["Se", "9b", 0.018, 0.3534, 0.7588], ["Se", "9b", 0.0189, 0.6647, 0.2598]], "relaxed_in": "r²SCAN", "starting_structure": "a calculated one from the Alexandria database"}, "values": {"plasma_frequency_eV": 2.15, "rms_fermi_velocity_1e5_m_per_s": 3.3, "resistivity_times_mean_free_path_1e-16_ohm_m2": 37.4, "lowest_plasma_frequency_eV": 1.97, "highest_plasma_frequency_eV": 2.45, "resistivity_times_mean_free_path_along_best_axis_1e-16_ohm_m2": 29.6, "resistivity_times_mean_free_path_along_worst_axis_1e-16_ohm_m2": 43.2, "spin_polarisation_of_current_percent": 100}, "ground_state": {"method": "r²SCAN", "program": "dft", "energy_above_hull_meV_per_atom": 68, "magnetic_order": "ferrimagnetic"}, "notes_on_the_results": {"notes": ["The plasma frequency is 1.97 eV in the ab plane and 2.45 along c, with a root mean square of 2.15.", "The resistivity times λ is 43.2 × 10⁻¹⁶ Ω m² in the ab plane and 29.6 along c, with a harmonic mean of 37.4.", "The mean plasma frequency is 2.15 eV for the majority spin and 0.01 eV for the minority spin, which add in squares. In these sums the two spins have 0.33 and 0.00 states per eV and atom. With one relaxation time, the current's spin polarisation is 100%, in favour of the majority spin.", "The remaining notes are on the crystal's structure and ground state.", "The Mn and Fe ions lie on a symmetry axis and, by a rough count from the net moment, may have their d level partly filled, and no run started from a Jahn–Teller distortion that alternates from ion to ion. So r²SCAN could have missed a gap that needs such a distortion, or an order of the orbitals or charges."]}, "run_times": {"this_property": ["r²SCAN single point with band energies, 9 runs (10 atoms, 448 k-points, spin-polarised): from 32 s (bands at 60 k-points) to 3.0 min (bands at 320 k-points) on 16 vCPUs, summing to 17 min.", "BoltzTraP2, band interpolation and Boltzmann transport, 4 runs (10 atoms, 10 bands): from 4 s (60 irreducible k-points) to 12 s (1,342 irreducible k-points) on 4 vCPUs (AMD EPYC), summing to 25 s.", "Together these used 4.5 vCPU-hours."]}}